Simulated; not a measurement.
{"formula": "Mn6CN2", "space_group": "P-31m", "property": "magnetic ground state among collinear orders", "method": {"name": "r²SCAN", "program": "dft", "known_error": "On metals of V to Ni other than oxides and halides in our tests, it told rightly whether a magnet has a net moment or is an antiferromagnet in 82 of 96, made strong magnets' net moments 14% too large on average, and gave moments to 13 of 22 that have no magnetic order. Its competing phases and elements may have used any of our builds. Put on one zero, their energies agreed within 0.13 meV per atom in nine of ten, but about one magnetic run in fifty ended in another state."}, "notes": ["The moments are spins alone, and a site's is that within a sphere whose radius is about 0.4 of its atom's shortest bond.", "Plain r²SCAN's moments in the antiferromagnetic metals that we tested were about right where the measured ones are large, but 1 to 2 μB too high where those are about 2 μB or less. Plain r²SCAN also gives moments, small or large, to many metals that have no magnetic order.", "r²SCAN's large moments on Mn made several metals' volumes over 5% too large in our tests."], "caution": "Some of these results are doubtful; see the notes after them.", "values": {"magnetic_order": "antiferromagnetic", "kind_of_order_is_decided_in_this_method": true, "net_moment_μB_per_formula_unit": 0.0, "site_moments_μB": {"Mn": [3.02, -3.02, 2.94, -2.94], "C": [0.11, -0.11]}, "list_of_orders": [{"order": "the ground state's order (spins opposed in 2/3 of the Mn–Mn pairs at 2.79 Å, 2/3 at 2.81 Å, 2/3 at 2.84 Å and none at 4.04 Å)", "energy_meV_per_magnetic_atom": -161}, {"order": "spins opposed in none of the Mn–Mn pairs at 2.79 Å, 2/3 at 2.81 Å, none at 2.84 Å and 4/9 at 4.04 Å", "energy_meV_per_magnetic_atom": -97}, {"order": "spins opposed in all of the Mn–Mn pairs at 2.79 Å, 1/3 at 2.81 Å, all at 2.84 Å and 5/9 at 4.04 Å", "energy_meV_per_magnetic_atom": -92}, {"order": "spins opposed in none of the Mn–Mn pairs at 2.79 Å, none at 2.81 Å, all at 2.84 Å and 2/3 at 4.04 Å", "energy_meV_per_magnetic_atom": -48}, {"order": "parallel spins", "energy_meV_per_magnetic_atom": 0}, {"order": "spins opposed in all of the Mn–Mn pairs at 2.79 Å, all at 2.81 Å, all at 2.84 Å and all at 4.04 Å", "energy_meV_per_magnetic_atom": 12.7}]}, "structure": {"cell": {"a": 4.985, "c": 4.574}, "sites": [["Mn", "6k", 0.3355, 0, 0.247], ["C", "1a", 0, 0, 0], ["N", "2d", "1/3", "2/3", 0.5]], "relaxed_in": "r²SCAN", "starting_structure": "a calculated one, made by putting other elements into a structure from the Materials Project or the Crystallography Open Database and relaxing it with the learned potential PET-OMat"}, "ground_state": {"method": "r²SCAN", "program": "dft", "energy_above_hull_meV_per_atom": 38}, "notes_on_the_results": {"notes": ["By their coarse meshes of k-points, the list's energies can be several meV off.", "Spins are opposed in 2/3 of the Mn–Mn pairs at 2.79 Å and in 2/3 at 2.81 Å. The spins form alternating (100) layers, 1.4 Å apart. The pairs that N bridges at over 140° are Mn–N–Mn at 4.04 Å (179°), all parallel.", "This is the lowest state found from 30 collinear starts. The list's distances and energies, per Mn, are from rougher runs with fewer k-points, on one structure close to the final one. With the two compared states relaxed and with the full k-points, this state lies 109 meV per Mn below parallel spins. The list leaves out further states, from +81 up.", "In its magnetic order, a distortion strains the crystal by up to 1.2% and shifts atoms by up to 0.02 Å, which is averaged out in the structure that is given."]}}